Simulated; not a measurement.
{"formula": "TiMnCoGe", "space_group": "F-43m", "property": "effective masses", "method": {"name": "r²SCAN without spin–orbit coupling or phonons, as the bare bands' conductivity masses, averaged over each edge's carriers at 300 K", "program": "The DFT code and BoltzTraP2 26.3.1", "known_error": "We have no test on the edges of a gap that may lie between d levels, whose masses depend strongly on the functional."}, "notes": ["The distance to the next band is the least at one k-point, among the states within 0.1 eV of the edge.", "The remaining notes are on the crystal's structure and ground state.", "r²SCAN puts the magnetic metals Cr, Fe and Co too low in energy beside many of their compounds, so one that has been made can seem unstable, most of all where that element is among its competing phases.", "In an intermetallic compound, boride, carbide or silicide of a transition metal, the gap in r²SCAN can be too wide as well as too narrow."], "caution": "Some of these results are doubtful; see the notes after them.", "structure": {"cell": {"a": 5.768}, "sites": [["Ti", "4a", 0, 0, 0], ["Mn", "4c", 0.25, 0.25, 0.25], ["Co", "4d", 0.75, 0.75, 0.75], ["Ge", "4b", 0.5, 0.5, 0.5]], "relaxed_in": "r²SCAN", "starting_structure": "a calculated one from the Open Quantum Materials Database"}, "values": {"electron_mass_mₑ": 2.4, "electron_density_of_states_mass_mₑ": 5.1, "effective_density_of_conduction_states_at_300_K_per_cm3": 2.9e+20, "conduction_bottom_at": "X", "distance_to_the_next_conduction_band_eV": 0.14, "hole_mass_mₑ": 0.56, "hole_density_of_states_mass_mₑ": 1.1, "effective_density_of_valence_states_at_300_K_per_cm3": 2.7e+19, "valence_top_at": "Γ", "distance_to_the_next_valence_band_eV": 0.0}, "ground_state": {"method": "r²SCAN", "program": "dft", "energy_above_hull_meV_per_atom": 172, "magnetic_order": "none"}, "notes_on_the_results": {"notes": ["Three bands meet at the valence top.", "The gap of these bands, 0.34 eV, is well under HSE06's with spin–orbit coupling, 1.20, but HSE06 can overstate the gaps of such compounds, so either may be the nearer."]}, "run_times": {"this_property": ["r²SCAN single point with band energies, 6 runs (4 atoms, 8×8×8 k-mesh): from 5 s (bands at 23 k-points) to 15 s (bands at 320 k-points) on 4 vCPUs (AMD EPYC), summing to 62 s.", "BoltzTraP2, band interpolation and Boltzmann transport (4 atoms, 5 bands, 277 irreducible k-points): 27 s on 4 vCPUs (Intel Xeon).", "Together these used 5.9 vCPU-minutes."]}}